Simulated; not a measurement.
{"formula": "LaTb3Cr4O12", "space_group": "Pm", "property": "orbital make-up of the electronic states", "method": {"name": "r²SCAN+U (U = 1 eV on Cr), with Löwdin's projections of the states", "program": "our DFT code", "known_error": "In our tests on eleven compounds of Cr to Ni, VASP's U, which acts on other orbitals than our DFT code's, gave the d states 1 to 9 points more of the valence edge, in one made the lowest empty state another band's, and moved the d states' centre up by up to 0.4 eV and the anion's p down by up to 0.6 in the five where those were compared, while another choice of orbitals often changes a share by 10 to 60% of itself."}, "notes": ["Our DFT code projects the states on free atoms' orbitals, made orthogonal by Löwdin's method, and our own script averages over energy, so counts and shares are approximate.", "A shell's centre is the mean energy of the middle 80% of its filled states, over all its element's atoms, and its marks are the means around their 10% and 90% points. Its count includes its share of the bonds, so a formally empty shell has one too.", "What a shell has below the lowest energy that is counted, as in the 2s bands of N, O and F, is left out, so its count can be short.", "Energies are from the valence-band top, and states are counted down to −12 eV. A shell may have gaps between its marks, so its centre is a mean and needn't be a level. Weight in a distant band can pull a mark far out, and the centre too.", "The U lowers the filled states of the shell that it acts on and raises the empty ones, so these figures depend on its size.", "The shares of the highest filled and the lowest empty state are means over any states that are degenerate with them. Those within 0.3 eV can differ, since a flatter band nearby can outweigh that state.", "The rest of the states lies in shells that aren't named, such as most elements' outer s, or in no orbital, as between the atoms. Most metals' empty p shells aren't projected on, so their neighbours' counts and shares take in part of that weight.", "The d shells of La and Tb are wide enough to take in part of the neighbours' states, so their weight in the filled states can be too high.", "The f shell of La is empty in the free atom, so its count is mixed in from other states, and its weight in the filled states depends much on the projection.", "The remaining notes are on the crystal's structure and ground state.", "Tb is calculated as trivalent, with its 4f electrons held in the core, so their moment and levels are left out. Its PAW file is pslibrary's, regenerated with an added f projector that was set by agreement with VASP.", "Tb's filled 4f level can really lie above the anions' bands, and narrow the gap greatly.", "In our tests on oxides, the gap in r²SCAN with a U missed measured ones by 0.5 eV on average, and was about as often too wide as too narrow.", "r²SCAN+U can choose the wrong magnetic order, or give one to a crystal that really has none."], "structure": {"cell": {"a": 5.327, "b": 7.63, "c": 5.529, "beta": 90.06}, "sites": [["La", "1a", -0.0005, 0, -0.0026], ["Tb", "1a", 0.4734, 0, 0.5101], ["Tb", "1b", 0.5053, 0.5, 0.3905], ["Tb", "1b", 0.974, 0.5, 0.8858], ["Cr", "2c", 0.4889, 0.2539, 0.9511], ["Cr", "2c", 0.9916, 0.2531, 0.4492], ["O", "1a", 0.5633, 0, 0.9182], ["O", "1a", 0.89, 0, 0.436], ["O", "1b", 0.091, 0.5, 0.4796], ["O", "1b", 0.3873, 0.5, 0.9857], ["O", "2c", 0.1963, 0.2091, 0.7408], ["O", "2c", 0.2978, 0.2034, 0.2547], ["O", "2c", 0.6936, 0.3046, 0.6558], ["O", "2c", 0.7901, 0.3054, 0.1529]], "relaxed_in": "r²SCAN+U (U = 1 eV on Cr)", "starting_structure": "a guess, made by putting other elements into another crystal's structure, and relaxing or resizing it with learned potentials"}, "values": {"filled_shells": {"La 5d": {"electrons_per_atom": 1.2, "centre_eV": -3.74, "lower_mark_eV": -5.4, "upper_mark_eV": -1.6}, "La 4f": {"electrons_per_atom": 0.2, "centre_eV": -2.62, "lower_mark_eV": -4.7, "upper_mark_eV": -0.8}, "Tb 5d": {"electrons_per_atom": 1.2, "centre_eV": -3.74, "lower_mark_eV": -5.4, "upper_mark_eV": -1.6}, "Cr 3d": {"electrons_per_atom": 4.1, "centre_eV": -2.31, "lower_mark_eV": -5.0, "upper_mark_eV": -0.2}, "O 2p": {"electrons_per_atom": 4.9, "centre_eV": -3.24, "lower_mark_eV": -5.1, "upper_mark_eV": -1.3}}, "shares_within_0.3_eV_of_the_valence_band_top_percent": {"Cr 3d": 56, "O 2p": 38, "Tb 5d": 2, "La 5d": 1, "the rest": 3}, "shares_within_0.3_eV_of_the_conduction_band_bottom_percent": {"Cr 3d": 81, "O 2p": 7, "Tb 5d": 2, "La 4f": 1, "La 5d": 1, "the rest": 9}, "shares_of_the_highest_filled_state_percent": {"Cr 3d": 54, "O 2p": 42, "Tb 5d": 1, "the rest": 2}, "shares_of_the_lowest_empty_state_percent": {"Cr 3d": 82, "O 2p": 5, "Tb 5d": 2, "La 5d": 1, "the rest": 9}}, "ground_state": {"method": "r²SCAN+U", "program": "our DFT code", "energy_above_hull_meV_per_atom": 12, "magnetic_order_without_4f_moments": "antiferromagnetic"}, "run_times": {"this_property": ["Our DFT code, r²SCAN+U single point with density of states (20 atoms, 100 k-points, 880-point k-mesh for the density of states, spin-polarised): 3.6 min on 16 vCPUs (AMD EPYC)."]}}